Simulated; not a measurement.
{"formula": "Ba2IrF8", "space_group": "C2/m", "property": "magnetic ground state among collinear orders", "method": {"name": "r²SCAN", "program": "The DFT code, and the DFT code for spin–orbit coupling, in r²SCAN's locally collinear form", "known_error": "On insulators without a U in our tests, it told rightly whether a magnet has a net moment or is an antiferromagnet in 124 of 135, missed measured ordered moments by 0.4 μB on average, and gave an order to 9 of 22 that really have none. Its competing phases and elements may have used one too. Put on one zero, their energies agreed within 0.13 meV per atom in nine of ten, but about one magnetic run in fifty ended in another state."}, "notes": ["The moments are spins alone, and a site's is that within a sphere whose radius is about 0.4 of its atom's shortest bond. That holds only a third to three quarters of a 4d or 5d ion's spin.", "A label such as F1 counts that element's sites, in the structure's order.", "The values with spin–orbit coupling rest on a further run, with no atom moved and the spins started along c. All the others leave it out.", "The magnetic orders were compared without spin–orbit coupling, which is strong on Ir, and can change which is lowest."], "caution": "Some of these results are doubtful; see the notes after them.", "values": {"magnetic_order": "antiferromagnetic", "kind_of_order_is_decided_in_this_method": true, "net_moment_μB_per_formula_unit": 0.0, "site_moments_μB": {"Ir": [0.5, -0.5], "F1": [0.07, -0.07]}, "with_spin_orbit": {"sizes_of_spin_moments_μB": {"Ir": 0.04}}, "without_it_on_the_same_k_points": {"sizes_of_spin_moments_μB": {"Ir": 0.51}}, "list_of_orders": [{"order": "spins opposed in all of the Ir–Ir pairs at 4.93 Å and all at 6.69 Å", "energy_meV_per_magnetic_atom": -1.4}, {"order": "the ground state's order (spins opposed in all of the Ir–Ir pairs at 4.93 Å and half at 6.69 Å)", "energy_meV_per_magnetic_atom": -1.4}, {"order": "spins opposed in all of the Ir–Ir pairs at 4.93 Å and none at 6.69 Å", "energy_meV_per_magnetic_atom": -1.4}, {"order": "spins opposed in none of the Ir–Ir pairs at 4.93 Å and all at 6.69 Å", "energy_meV_per_magnetic_atom": 0.0}, {"order": "parallel spins", "energy_meV_per_magnetic_atom": 0}]}, "structure": {"cell": {"a": 10.709, "b": 8.011, "c": 4.929, "beta": 109.76}, "sites": [["Ba", "4i", 0.3355, 0, 0.6393], ["Ir", "2a", 0, 0, 0], ["F", "4i", 0.1099, 0, 0.765], ["F", "4i", 0.411, 0, 0.1932], ["F", "8j", 0.1195, 0.1693, 0.2427]], "relaxed_in": "r²SCAN", "starting_structure": "a calculated one from the Alexandria database"}, "ground_state": {"method": "r²SCAN", "program": "The DFT code, and the DFT code for spin–orbit coupling, in r²SCAN's locally collinear form", "energy_above_hull_meV_per_atom": 49}, "notes_on_the_results": {"notes": ["By their coarse meshes of k-points, the list's energies can be several meV off.", "Spins are opposed in all of the Ir–Ir pairs at 4.93 Å and in half at 6.69 Å. The spins form alternating (1 1 −1) layers, 4.2 Å apart.", "This is the lowest state found from seven collinear starts. The list's distances and energies, per Ir, are from rougher runs with fewer k-points, on the structure relaxed from parallel spins. With the full k-points, and relaxed only where that promised a gain, this state lies 1.4 meV per Ir below parallel spins. Relaxing this order promised next to no gain, so its structure is the one to which the parallel start relaxed. The list leaves out further states, from 0.0 up.", "Without a U, the gap in r²SCAN of a compound with moments on an open d shell can be several times too narrow.", "The two runs' gaps are 0.90 eV with the coupling and 0.58 eV without it, and the gap that is given adds that change to the ground state's own. The spins' common axis was held where it started, and another may be lower in energy.", "With spin–orbit coupling, Ir's spin density can point many ways within each atom, and r²SCAN has no unique form for that. The run with it takes the locally collinear form, which follows the spin's direction at each point. The gap and Ir's spin can depend strongly on that choice, and on the code. The projected form, which is the DFT code's default and takes only the spin along one axis, tends to give narrower gaps, and the multicollinear form wider ones. None is known to be the most accurate.", "The integral of the spin density's size, whatever its direction, is 1.08 μB per formula unit with the coupling and 1.08 without it."]}}